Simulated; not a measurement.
{"formula": "Zr3Zn3Ga2", "space_group": "Cmcm", "property": "magnetic ground state among collinear orders", "method": {"name": "r²SCAN", "program": "dft", "known_error": "On metals with no moment on V to Ni or in an f shell in our tests, it told rightly whether a magnet has a net moment or is an antiferromagnet in 4 of 7, gave moments to 7 of 18 that have no magnetic order, and made weak magnets' moments several times too large. Its competing phases and elements may have used any of our builds. Put on one zero, their energies agreed within 0.13 meV per atom in nine of ten, but about one magnetic run in fifty ended in another state."}, "notes": ["The moments are spins alone, and a site's is that within a sphere whose radius is about 0.4 of its atom's shortest bond.", "A label such as Zr1 counts that element's sites, in the structure's order."], "caution": "Some of these results are doubtful; see the notes after them.", "structure": {"cell": {"a": 4.05, "b": 10.098, "c": 13.808}, "sites": [["Zr", "4c", 0, 0.1454, 0.25], ["Zr", "8f", 0, 0.4243, 0.1158], ["Zn", "4c", 0, 0.8658, 0.25], ["Zn", "8f", 0, 0.1128, 0.0368], ["Ga", "8f", 0, 0.2882, 0.6069]], "relaxed_in": "r²SCAN", "starting_structure": "a calculated one from the Alexandria database"}, "values": {"magnetic_order": "ferromagnetic", "kind_of_order_is_decided_in_this_method": true, "net_moment_μB_per_formula_unit": 0.57, "magnetisation_T": 0.047, "site_moments_μB": {"Zr1": 0.15, "Zr2": 0.07}, "spin_polarisation_at_fermi_level_percent": -7, "list_of_orders": [{"order": "parallel spins", "energy_meV_per_magnetic_atom": 0}, {"order": "no moments", "energy_meV_per_magnetic_atom": 7.1}]}, "ground_state": {"method": "r²SCAN", "program": "dft", "energy_above_hull_meV_per_atom": 55}, "notes_on_the_results": {"notes": ["By their coarse meshes of k-points, the list's energies can be several meV off.", "The polarisation is averaged over about 0.1 eV, and is negative since it favours the minority spin.", "DFT often gives a metal weak moments that the real one lacks, so this one's may not be real.", "This is the lowest state found from eight collinear starts. The list's distances and energies, per magnetic atom, are from rougher runs with fewer k-points, on the structure relaxed from parallel spins. With the two compared states relaxed and with the full k-points, the best other state lies 7.4 meV per magnetic atom higher. Most of the moment lies outside the spheres of the atoms that count as magnetic, so these energies aren't couplings between those atoms' spins. The atoms that count as magnetic here are 1/3 of the Zr."]}}